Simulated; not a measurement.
{"formula": "Mg2Ag5Sn", "space_group": "I4/mmm", "property": "plasma frequency and Fermi velocity", "method": {"name": "r²SCAN", "program": "The DFT code and BoltzTraP2 26.3.1", "known_error": "In our tests on 28 metals, its plasma frequencies missed the measured ones by 13% in the median and were mostly too high, most of all in the magnets Fe and FeSn, at 1.7 and 2.6 times the measured."}, "notes": ["BoltzTraP2 interpolated the bands from 2176 irreducible k-points. The sums over the Fermi surface are at 300 K, without spin–orbit coupling. The plasma frequency is Drude's, unscreened. All electrons are taken to have one mean free path λ, which isn't calculated. Correlations that make electrons heavier are left out.", "The remaining notes are on the crystal's structure and ground state.", "r²SCAN puts grey tin, the reference for Sn, about 0.1 eV per atom too far below white tin, the metal (against the real difference in Mehl et al., arXiv:2010.07168). So a metal's formation energy can be about 0.1 eV too high for each Sn atom, as our fit to measured intermetallics also finds, with a wide scatter. That changes its energy above the hull only where elemental Sn is a competing phase."], "caution": "The crystal's structure or ground state is in some doubt; see the notes after the results.", "structure": {"cell": {"a": 6.114, "c": 7.897}, "sites": [["Mg", "4c", 0, 0.5, 0], ["Ag", "2a", 0, 0, 0], ["Ag", "8f", 0.25, 0.25, 0.25], ["Sn", "2b", 0, 0, 0.5]], "relaxed_in": "r²SCAN", "starting_structure": "a calculated one from the Alexandria database"}, "values": {"plasma_frequency_eV": 6.73, "rms_fermi_velocity_1e5_m_per_s": 10.4, "resistivity_times_mean_free_path_1e-16_ohm_m2": 12.0, "lowest_plasma_frequency_eV": 6.49, "highest_plasma_frequency_eV": 6.84, "resistivity_times_mean_free_path_along_best_axis_1e-16_ohm_m2": 11.4, "resistivity_times_mean_free_path_along_worst_axis_1e-16_ohm_m2": 13.3}, "ground_state": {"method": "r²SCAN", "program": "dft", "energy_above_hull_meV_per_atom": 45, "magnetic_order": "none"}, "notes_on_the_results": {"notes": ["The plasma frequency is 6.84 eV in the ab plane and 6.49 along c, with a root mean square of 6.73. On their own k-mesh, these sums have 0.30 states per eV and atom at the Fermi level.", "The resistivity times λ is 11.4 × 10⁻¹⁶ Ω m² in the ab plane and 13.3 along c, with a harmonic mean of 12.0.", "The remaining notes are on the crystal's structure and ground state.", "Another structure of this formula, one from Alexandria in space group Pbam, lies 20 meV per atom below the crystal."]}, "run_times": {"this_property": ["r²SCAN single point with band energies, 2 runs (8 atoms, 7×7×7 k-mesh): 23 s (bands at 59 k-points) and 31 s (bands at 126 k-points) on 4 vCPUs (Intel Xeon).", "r²SCAN single point with band energies, 8 runs (8 atoms, 7×7×7 k-mesh): from 13 s (bands at 349 k-points) to 28 s (bands at 320 k-points) on 16 vCPUs (Intel Xeon), summing to 2.6 min.", "BoltzTraP2, band interpolation and Boltzmann transport, 5 runs (8 atoms): from 11 s (5 bands, 59 irreducible k-points) to 39 s (5 bands, 2,176 irreducible k-points) on 4 vCPUs (Intel Xeon), summing to 94 s.", "Together these used 52 vCPU-minutes."]}}